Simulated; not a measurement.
{"title": "Selective deposition: the packing of a layer of SiPh(OMe)₃ [trimethoxy(phenyl)silane] on bare W(110)", "series": [{"series": "Selective deposition: a layer of SiPh(OMe)₃ [trimethoxy(phenyl)silane] on each surface", "what_changes": "the surface"}, {"series": "Selective deposition: a layer of each inhibitor on bare W(110)", "what_changes": "the inhibitor"}], "layer": "a layer of SiC₉H₁₃O₃ from SiPh(OMe)₃, held by C–W and O–W bonds", "equation": "SiPh(OMe)₃ → SiC₉H₁₃O₃* + ½ H₂", "notation": "A star marks what is bound to the surface.", "method": {"slab": "The slab was cut from the bulk crystal, with 4 atomic layers. The lowest 2 are held at the bulk's places. Its pattern was then repeated in a wider cell. For this record DFT relaxed all but the 42 held atoms of the slab's 84 (W₈₄), in a periodic cell of 12.94 by 12.94 Å at 118° (1.48 nm²) that is 27.5 Å high.", "dft": "Plane-wave PAW DFT, with a cutoff of 540 eV (around which the plane waves fade out), a 2×2 mesh of k-points shifted from Γ by 0.5 and 0.5 of a step, Gaussian smearing of 0.2 eV and a dipole correction. Each gas is one molecule in a box, at the same cutoff. Structures were converged on r²SCAN+rVV10's own forces, nearly always to 0.04 eV/Å, and to 0.1 unless a doubt says otherwise, by our optimiser, in which a learned potential only chooses the next point. Each energy is then a single point with a search for lower electronic states, magnetic ones included. The values in optB88-vdW, rev-vdW-DF2 and RPBE are such single points on r²SCAN+rVV10's structures, and not those methods' own minima or saddles. RPBE has no dispersion term, so can put a state that dispersion binds, as it does a large adsorbed molecule, far too high.", "form": "Its form is the product of a first reaction on the clean face: scission of one of its C–H bonds. Our rule on r²SCAN+rVV10's rates picked it as the likeliest to last, of the forms that were calculated. The hydrogen that it leaves on the face is taken to go as H₂, with no barrier calculated. The fragment may well go on to lose more, which this layer leaves out.", "search": "Molecules were added one at a time, from 309 starts in all, which the potential PET-MAD (PET-MAD-S 1.6, learned from r²SCAN without spin), with D3(BJ) added, relaxed and ranked. The molecules could change their sites, and evenly spaced starts were tried too. The best were also annealed from 450 K with a second learned potential. At each listed coverage DFT took a few steps from the best few of each search, and relaxed the lowest. A lower packing may exist."}, "known_errors": ["This method's transition states missed our check against measurements: r²SCAN+rVV10 put 18 of 19, mostly of small molecules on silicon and metals, lower against the gas than experiments do, and was off by 0.38 eV on average (76% of their mean size, or 3.7 decades in a rate at 250 °C), and rev-vdW-DF2 by 0.30 eV (59%). A second check judged r²SCAN+rVV10's mean errors by pass marks that we fixed beforehand. Its measurements are mostly of small molecules, and its desorptions mostly of weakly bound ones, near 200 K. The 55 free-energy barriers to desorption from metals were 22% off, mostly too high, which passes, but is no better than guessing one value for all (rev-vdW-DF2 was 30% off, mostly too low, and misses). Without Au and Ag r²SCAN+rVV10's error is 32%, which would miss. The 31 on bare oxides and graphite were 18% off, which passes (rev-vdW-DF2 was 29% off, and misses). The 20 prefactors of desorption were 1.5 decades off, mostly too high, which only just passes, but is no better than guessing one value for all. The 16 free-energy barriers to a first reaction on metals were 26% off, mostly too low, which misses (rev-vdW-DF2 was 26% off, mostly too low, and misses). The 14 free-energy barriers to a layer's decomposition on metals were 51% off, mostly too high, which misses, and is no better than guessing one value for all (rev-vdW-DF2 was 50% off, and misses). The worst was four times too high, in a perfect layer that left its fragments no free site, and 3 more layers gave no value. The 10 chances that a precursor reacts at a collision were 4.2 decades off, too high in 8, which misses, and is no better than guessing one value for all (rev-vdW-DF2 was 4.0 decades off, too high in 8, and misses). About half of those references are our estimates from the dose that saturates a face, whereas the calculation is for its best site. The 12 chances that H₂ or CH₄ reacts at a collision with a metal were 1.6 decades off, too high in 12, which passes (rev-vdW-DF2 was 1.0 decades off, too high in 10, and passes). The 43 full layers' densities were 27% off, which misses. On metals the outcome was right for 42 of 43 molecules that react on heating, and 18 of 27 that leave whole, which misses. Another 5 of its slowest cases hadn't ended. No rate was checked for a precursor of Mo, Ru or Hf, on a native oxide, or for any precursor on a layer.", "Of 30 random early layers that were searched again, twice as hard and from another seed, 28 (nine on conductors) were compared in r²SCAN+rVV10, as the other two had since been given another form. The full layer's count changed in 10 (36%), by one molecule in seven and by two in three, so its density is rough. At the same coverage the mean energy of adding moved by 0.05 eV on average (4% of its mean size), either way. The first molecule's moved by over 0.1 eV in five, and by 0.69 eV (32%) at most.", "Every molecule takes one form, that of the first on the clean face, and counts only if it lies about as close to the face as that. Later reactions, such as further bonds to the face or cross-links, are left out, as are the barriers to adding each molecule. The cell holds a whole number of molecules, so the density comes in steps of 0.67 per nm². A real layer has disorder and gaps that so small a cell can't show.", "Energies are electronic ones, extrapolated to no smearing, with no zero-point, thermal or entropy terms and no spin–orbit coupling. They hold for this slab and coverage, and the slab's size wasn't varied for this case.", "These are calculated steps on ideal slabs, and no forecast of whether or where a film grows, even where the methods agree. A rule that we built on such steps called 22 of 50 published cases of selective deposition rightly (44%), where always saying “no selectivity” gets 25."], "coverages": {"about": "An energy of adding is the equation's, for each molecule that was added since the row before, and is negative where that is favourable. Heights are those of each molecule's top atom above the clean face's four highest heavy atoms. The hidden share and the widest opening (a circle's diameter) are of the molecules' van der Waals spheres, seen from straight above. The spacing is the mean distance to the nearest molecule's foot. Charges are Bader's, for each molecule's largest fragment. All but the energies are r²SCAN+rVV10's.", "in_order": [{"molecules": 0, "per_nm2": 0.0, "dipole_e_Å": 0.07, "work_function_eV": 4.96}, {"molecules": 1, "per_nm2": 0.7, "bonds_to_the_face": {"Si–W": {"for_each_molecule": 1.0, "mean_Å": 3.07}, "C–W": {"for_each_molecule": 10.0, "mean_Å": 2.4}, "O–W": {"for_each_molecule": 2.0, "mean_Å": 2.24}}, "heights_Å": [6.3], "spacing_Å": 12.9, "hidden_share": 0.41, "widest_opening_Å": 5.3, "charge_e": -1.61, "work_function_eV": 3.57}, {"molecules": 2, "per_nm2": 1.3, "is": "the full layer", "bonds_to_the_face": {"Si–W": {"for_each_molecule": 1.0, "mean_Å": 2.82}, "C–W": {"for_each_molecule": 10.0, "mean_Å": 2.33}, "O–W": {"for_each_molecule": 1.5, "mean_Å": 2.22}}, "heights_Å": [5.7, 6.3], "spacing_Å": 6.0, "hidden_share": 0.8, "widest_opening_Å": 3.0, "charge_e": -2.1, "dipole_e_Å": 1.64, "work_function_eV": 3.05}, {"molecules": 3, "per_nm2": 2.0, "is": "one more than the full layer", "bonds_to_the_face": {"C–W": {"for_each_molecule": 8.3, "mean_Å": 2.32}, "O–W": {"for_each_molecule": 1.0, "mean_Å": 2.27}, "Si–W": {"for_each_molecule": 0.3, "mean_Å": 2.46}}, "heights_Å": [5.7, 6.1, 7.9], "spacing_Å": 6.2, "hidden_share": 0.95, "widest_opening_Å": 2.0, "charge_e": -1.78, "dipole_e_Å": 1.54, "work_function_eV": 3.18}]}, "full_layer": {"criterion": "By our own criterion the layer is full once further molecules would each gain over 2.0 eV less than the first, on average. That is, roughly and within bounds of our own, how much more weakly a molecule could bind and still be taken up and stay at 200 °C.", "molecules": 2, "per_nm2": 1.3, "count_by_each_method_among_the_listed_coverages": {"r²SCAN+rVV10": 2, "rev-vdW-DF2": 2, "optB88-vdW": 2, "RPBE": 2}}, "values": [{"quantity": "the energy of adding the first molecule", "eV": {"r²SCAN+rVV10": -3.84, "rev-vdW-DF2": -3.36, "optB88-vdW": -3.15, "RPBE": -0.63}, "agreement": "The slab's 3 methods with dispersion agree on the sign, and span 0.69 eV, or 18% of r²SCAN+rVV10's value. RPBE, without dispersion, has the same sign as r²SCAN+rVV10."}, {"quantity": "the mean energy of adding a molecule, up to the full layer", "eV": {"r²SCAN+rVV10": -3.43, "rev-vdW-DF2": -2.92, "optB88-vdW": -2.67, "RPBE": 0.11}, "agreement": "The slab's 3 methods with dispersion agree on the sign, and span 0.76 eV, or 22% of r²SCAN+rVV10's value. RPBE, without dispersion, has the opposite sign to r²SCAN+rVV10."}], "notes": ["On a 3×3 mesh of k-points, r²SCAN+rVV10 moves the first molecule's energy by -0.05 eV (1%).", "On a 3×3 mesh of k-points, r²SCAN+rVV10 moves the full layer's mean energy by +0.00 eV (0%)."], "structure": {"about": "The full layer as r²SCAN+rVV10 relaxed it, in Å, without the hydrogens on carbon. The vacuum lies along +z.", "cell_in_the_plane": [[12.94, 0.0], [-5.99, 11.47]], "molecules": ["Si 2.87 5.06 15.61; C 2.85 2.27 14.82; C 2.10 1.03 14.80; C 0.69 1.10 14.35; C -0.03 2.32 14.77; C 0.70 3.55 14.79; C 2.16 3.57 14.91; C 1.56 4.60 17.91; O 2.70 5.13 17.24; C 4.99 6.44 16.03; O 4.50 5.25 15.37; C 1.65 7.52 15.84; O 2.08 6.42 15.02", "Si -3.43 3.29 14.88; C -4.93 6.06 14.73; C -5.20 7.51 14.55; C -3.99 8.37 14.19; C -2.73 7.97 14.81; C -2.50 6.57 14.90; C -3.52 5.68 14.40; C -3.04 4.59 17.33; O -2.88 3.52 16.42; C -5.96 2.72 15.99; O -5.13 3.25 14.95; C -2.87 0.62 15.88; O -3.06 1.60 14.86"], "atoms_of_the_face_that_they_are_bonded_to": "W 2.33 3.83 12.75; W 2.12 6.58 12.75; W 7.46 3.26 12.76; W 7.25 6.02 12.73; W 10.20 1.60 12.72; W 10.03 4.33 12.69; W -2.93 7.04 12.70; W 7.22 8.73 12.70; W -0.04 -0.06 12.71; W -0.20 2.73 12.66; W -3.29 9.86 12.66; W 2.51 1.08 12.67"}, "run_times": ["search for a layer's packing with the learned potential PET-MAD and D3(BJ), 6 runs (110 to 240 atoms): 280 to 2,292 s each on 32 vCPUs (AMD EPYC).", "r²SCAN+rVV10 relaxation, with the learned potential PET-MAD choosing the steps, 3 runs (84 to 110 atoms): 118 to 910 s each on 16 vCPUs (AMD EPYC, Intel Xeon).", "r²SCAN+rVV10 single point, with a search for lower electronic states, 8 runs (84 to 214 atoms): 707 to 3,823 s each on 16 vCPUs (AMD EPYC, Intel Xeon).", "anneals by molecular dynamics, and relaxations with a learned potential, and not DFT, 5 runs (110 to 214 atoms): 126 to 246 s each on one shared H100.", "r²SCAN+rVV10 start of a relaxation, with the learned potential PET-MAD choosing the steps, 25 runs (110 to 214 atoms): 188 to 712 s each on 16 vCPUs (AMD EPYC, Intel Xeon).", "r²SCAN+rVV10 relaxation of a molecule in the DFT code, with the learned potential PET-MAD choosing the steps (27 atoms): 47 s on 16 vCPUs (AMD EPYC).", "r²SCAN+rVV10 single point of a molecule in the DFT code, with a search for lower electronic states (27 atoms): 59 s on 16 vCPUs (Intel Xeon).", "r²SCAN+rVV10 relaxation of a molecule in the DFT code, with the learned potential PET-MAD choosing the steps (2 atoms): 11 s on 8 vCPUs (AMD EPYC).", "r²SCAN+rVV10 single point of a molecule in the DFT code, with a search for lower electronic states (2 atoms): 20 s on 8 vCPUs (AMD EPYC).", "search for a layer's weakest molecule with the learned potential PET-MAD and D3(BJ) (136 atoms): 39 s on 16 vCPUs (Intel Xeon).", "rev-vdW-DF2 single point, with a search for lower electronic states, 5 runs (84 to 162 atoms): 451 to 1,343 s each on 16 vCPUs (AMD EPYC, Intel Xeon).", "optB88-vdW single point, with a search for lower electronic states, 5 runs (84 to 162 atoms): 437 to 752 s each on 16 vCPUs (AMD EPYC, Intel Xeon).", "RPBE single point, with a search for lower electronic states, 5 runs (84 to 162 atoms): 455 to 1,523 s each on 16 vCPUs (AMD EPYC, Intel Xeon).", "rev-vdW-DF2 single point of a molecule in the DFT code, with a search for lower electronic states (27 atoms): 32 s on 16 vCPUs (Intel Xeon).", "optB88-vdW single point of a molecule in the DFT code, with a search for lower electronic states (27 atoms): 37 s on 16 vCPUs (AMD EPYC).", "RPBE single point of a molecule in the DFT code, with a search for lower electronic states (27 atoms): 37 s on 16 vCPUs (Intel Xeon).", "rev-vdW-DF2 single point of a molecule in the DFT code, with a search for lower electronic states (2 atoms): 18 s on 8 vCPUs (AMD EPYC).", "optB88-vdW single point of a molecule in the DFT code, with a search for lower electronic states (2 atoms): 16 s on 8 vCPUs (AMD EPYC).", "RPBE single point of a molecule in the DFT code, with a search for lower electronic states (2 atoms): 9 s on 8 vCPUs (AMD EPYC).", "r²SCAN+rVV10 single point, with a search for lower electronic states, 3 runs (84 to 136 atoms): 751 to 3,397 s each on 32 vCPUs (AMD EPYC, Intel Xeon)."]}